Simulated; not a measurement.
{"material": "Co(0001) on Y₂SiO₅(001) (X2 oxyorthosilicate structure)", "family": "metal films on oxides and halides", "design": {"metal": "Co(0001)", "substrate": "Y2SiO5(001)"}, "interface": "Co(0001) on Y₂SiO₅(001) (X2 oxyorthosilicate structure)", "metal_structure": "hcp", "model": "A clean film on a clean face, at 0 K. It is strained to a common cell with at least six of its atoms to a layer, and never to a smaller one or a multiple of that, even where the two lattices match, so it usually meets the face at many different sites. The work of adhesion is the work to part them, or twice the metal's surface energy if that is less. The contact angle follows from it by the Young–Dupré equation.", "method": "r²SCAN+rVV10 with PAW at 450 eV, in the DFT code. The learned potential PET-MAD searched for the face's reconstruction and the film's placing, and DFT relaxed the lowest that it found, with the ceramic's lower half held and the film's outer layers rigid. There is no dipole correction. Each material's crystal and surface energy, and an insulator's band edges, were calculated once beforehand, and aren't among this design's timed runs.", "check_against_measurements": {"summary": "The work of adhesion was compared with published wetting, mostly read at second hand (Harding 1970, Ogino 1973, Li 1992, Gladkikh 2015, and others). Nearly all is of liquid drops, whose works were divided by 0.78, the median ratio of the liquids' measured tensions to the calculated surface energies. On 46 pairs, changes were 0.73 J/m² off, against 0.84 for predicting none, but changes of substrate alone were no better than predicting none, and Fe, Co and Ni on silica came out about 1 J/m² too low. So the least change is supported only for a change of metal. A single contact angle, fitted to all pairs, does better, at 0.60. Pairs that reacted in the laboratory were left out, though some are allowed here, such as Ti on MgO. The angle was not scored, and the height and the barrier are unchecked. Three pairs that were found later, on Y₂O₃ and BaTiO₃, were missed by 0.4 to 0.6 J/m², and leave those figures nearly as they are. Only 16 of the listed crystals were compared, so the rest are unchecked, as are films of Sb, Bi and compounds.", "properties": {"work of adhesion": {"bar": "missed, with an error in a change of 0.73 J/m² where at most 0.45 was allowed, and 73% of signs right where 80% were needed", "least_change_taken_as_resolved": "0.8 J/m²"}}, "failed": {"a work of adhesion's change between two substrates": "an error in a change of 0.68 J/m², against a bar of 0.45 and 0.60 for predicting no change"}}, "known_limit": "The work to part is the strained film's, while the metal's surface energy is the unstrained one. The contact angle, the cap on the work of adhesion and any interface energy therefore mix the two, and may be biased where the strain changes the film's area by over 5%, as it does in this cell. The size of that bias wasn't calculated.", "warnings": ["The pair was screened for reactions by a potential with no spin, which can miss this metal's."], "work_of_adhesion_J_per_m2": 1.05, "work_to_part_J_per_m2": 1.05, "work_to_part_before_sides_relax_J_per_m2": 1.56, "work_to_part_by_PET_MAD_J_per_m2": 1.12, "contact_angle_degrees": 126, "metal_surface_energy_J_per_m2": 2.55, "ceramic_surface_energy_mean_of_both_faces_J_per_m2": 1.57, "first_layer_above_highest_ceramic_atom_angstrom": 1.48, "first_layer_to_nearest_ceramic_atom": {"Co–Y": {"least_angstrom": 2.66, "mean_angstrom": 3.35}, "Co–O": {"least_angstrom": 2.06, "mean_angstrom": 2.84}, "Co–Si": {"least_angstrom": 3.31, "mean_angstrom": 4.3}}, "in_the_top_angstrom_of_a_cell_of_the_bare_face": "4 O and 1 Y", "area_angstrom2": 96.4, "film_principal_strains": [0.0596, 0.0173], "angle_as_laid_between_film_shortest_in_plane_bond_and_face_shortest_repeat_degrees": 19.7, "k_mesh": [4, 2, 1], "electron_barrier_with_HSE06_edges_eV": 2.9, "ceramic_HSE06_gap_on_its_mesh_eV": 6.59, "barrier_range_over_the_middle_atoms_eV": 0.71, "barrier_definition": "The bulk's HSE06 conduction edge, lined up on the electrostatic potential at the slab's middle atoms, less the slab's r²SCAN+rVV10 Fermi level. The range is the span of those atoms' line-ups. That span is between single sites of a thin, relaxed slab, and isn't the mean's error. In 173 test designs the innermost atoms alone moved the mean by at most about 0.25 eV.", "bulk_HSE06_and_r2SCAN_edges_seconds_on_16_CPUs": 223, "crystals": ["Y₂SiO₅ is indexed in C2/c, with a = 14.403 Å, b = 6.693 Å, c = 10.373 Å, β = 122.2°, as DFT relaxed it. It started from the Crystallography Open Database's entry 1542007, which PET-MAD relaxed first."], "structure_relaxed_by_PET_MAD": {"cell_angstrom": [[-2.82, 6.069, 0.0], [-13.061, -6.069, 0.0], [0.0, 0.0, 26.47]], "elements": ["Y", "Y", "O", "O", "O", "O", "O", "O", "Y", "Y", "O", "O", "O", "O", "Si", "Si", "Si", "Si", "O", "O", "O", "O", "Y", "Y", "O", "O", "O", "O", "O", "O", "Y", "Y", "Y", "Y", "O", "O", "O", "O", "O", "O", "Y", "Y", "O", "O", "O", "O", "Si", "Si", "Si", "Si", "O", "O", "O", "O", "Y", "Y", "O", "O", "O", "O", "O", "O", "Y", "Y", "Co", "Co", "Co", "Co", "Co", "Co", "Co", "Co", "Co", "Co", "Co", "Co", "Co", "Co", "Co", "Co", "Co", "Co", "Co", "Co", "Co", "Co", "Co", "Co", "Co", "Co", "Co", "Co", "Co", "Co", "Co", "Co", "Co", "Co", "Co", "Co", "Co", "Co", "Co", "Co", "Co", "Co", "Co", "Co", "Co", "Co", "Co", "Co", "Co", "Co", "Co", "Co", "Co", "Co", "Co", "Co", "Co", "Co", "Co", "Co", "Co", "Co", "Co", "Co", "Co", "Co", "Co", "Co"], "positions_angstrom": [[-6.701, -1.059, 5.669], [-14.642, -1.059, 5.669], [-1.006, -0.247, 5.5], [-8.947, -0.247, 5.5], [-8.597, 3.099, 5.752], [-13.717, -2.97, 5.752], [-5.97, 0.931, 6.25], [-11.09, -5.138, 6.25], [-2.025, 1.644, 6.514], [-9.966, 1.644, 6.514], [-5.805, 4.149, 6.462], [-10.925, -1.92, 6.462], [-3.113, 3.674, 6.711], [-8.233, -2.395, 6.711], [-4.363, 4.751, 6.63], [-9.483, -1.318, 6.63], [-5.326, 0.547, 7.696], [-13.267, 0.547, 7.696], [-5.717, -1.07, 7.769], [-13.658, -1.07, 7.769], [-3.75, 0.838, 7.824], [-11.691, 0.838, 7.824], [-7.203, 3.062, 7.683], [-12.323, -3.008, 7.683], [-1.32, -0.473, 8.027], [-9.261, -0.473, 8.027], [-1.316, 2.332, 8.432], [-9.256, 2.332, 8.432], [-6.22, 1.272, 8.832], [-11.341, -4.798, 8.832], [-2.437, 4.365, 9.018], [-7.558, -1.705, 9.018], [-2.281, 0.814, 9.672], [-10.229, 0.83, 9.663], [-6.522, 3.883, 9.622], [-11.618, -2.136, 9.572], [-3.406, 2.814, 10.546], [-8.495, -3.218, 10.466], [-3.264, 5.766, 10.49], [-8.45, -0.318, 10.547], [-5.516, 2.088, 10.827], [-10.577, -3.86, 10.784], [-6.043, -1.809, 10.943], [-13.996, -1.809, 10.864], [-4.106, 0.104, 11.013], [-12.106, 0.152, 10.897], [-4.462, -1.513, 10.893], [-12.421, -1.467, 10.811], [-0.139, 0.405, 11.916], [-8.249, 0.378, 12.001], [-1.509, 1.316, 11.948], [-9.571, 1.357, 11.997], [-6.828, 1.025, 12.228], [-11.822, -4.96, 12.138], [-2.25, 3.326, 12.446], [-7.501, -2.689, 12.503], [-6.366, 3.906, 12.098], [-11.568, -2.073, 12.063], [-3.37, 1.826, 13.894], [-9.032, -4.06, 13.579], [-3.301, 5.311, 13.052], [-8.767, -0.789, 13.084], [-2.81, -0.314, 13.058], [-11.072, -0.132, 13.022], [-10.166, 3.721, 15.368], [-8.52, 1.954, 15.245], [-9.552, 6.17, 15.209], [-12.882, 2.837, 15.066], [-11.026, 1.405, 15.226], [-11.896, 5.431, 15.072], [-15.319, 2.227, 15.195], [-13.441, 0.356, 15.236], [-14.672, 4.555, 15.312], [-17.762, 1.615, 15.184], [-16.07, -0.387, 15.032], [-16.974, 4.039, 15.241], [-20.243, 0.833, 15.215], [-18.451, -1.065, 15.496], [-16.783, -2.854, 15.198], [-20.902, -1.676, 15.213], [-19.21, -3.425, 15.233], [-11.847, 3.981, 17.014], [-9.953, 2.194, 17.108], [-11.063, 6.455, 17.042], [-14.198, 3.203, 17.078], [-12.473, 1.502, 17.09], [-13.46, 5.826, 16.985], [-16.673, 2.581, 17.069], [-14.962, 0.72, 17.015], [-13.177, -0.979, 17.115], [-19.139, 1.834, 17.15], [-17.314, 0.175, 17.064], [-15.711, -1.703, 17.033], [-21.679, 1.155, 17.079], [-19.95, -0.607, 17.12], [-18.101, -2.547, 17.142], [-9.246, 4.793, 17.107], [-20.582, -3.111, 17.095], [-10.329, 3.647, 18.967], [-8.565, 1.862, 18.967], [-9.622, 6.146, 18.967], [-12.8, 2.933, 18.967], [-11.036, 1.148, 18.967], [-12.093, 5.432, 18.967], [-15.271, 2.219, 18.967], [-13.507, 0.434, 18.967], [-14.564, 4.718, 18.967], [-17.742, 1.505, 18.967], [-15.978, -0.28, 18.967], [-17.034, 4.004, 18.967], [-20.212, 0.791, 18.967], [-18.449, -0.994, 18.967], [-16.685, -2.779, 18.967], [-20.919, -1.708, 18.967], [-19.156, -3.493, 18.967], [-11.741, 4.004, 20.97], [-9.977, 2.219, 20.97], [-11.034, 6.503, 20.97], [-14.211, 3.29, 20.97], [-12.448, 1.505, 20.97], [-13.504, 5.789, 20.97], [-16.682, 2.576, 20.97], [-14.918, 0.791, 20.97], [-13.155, -0.994, 20.97], [-19.153, 1.862, 20.97], [-17.389, 0.077, 20.97], [-15.626, -1.708, 20.97], [-21.624, 1.148, 20.97], [-19.86, -0.637, 20.97], [-18.096, -2.422, 20.97], [-9.27, 4.718, 20.97], [-20.567, -3.136, 20.97]]}, "structure_relaxed_by_DFT": {"cell_angstrom": [[-2.82, 6.069, 0.0], [-13.061, -6.069, 0.0], [0.0, 0.0, 26.47]], "elements": ["Y", "Y", "O", "O", "O", "O", "O", "O", "Y", "Y", "O", "O", "O", "O", "Si", "Si", "Si", "Si", "O", "O", "O", "O", "Y", "Y", "O", "O", "O", "O", "O", "O", "Y", "Y", "Y", "Y", "O", "O", "O", "O", "O", "O", "Y", "Y", "O", "O", "O", "O", "Si", "Si", "Si", "Si", "O", "O", "O", "O", "Y", "Y", "O", "O", "O", "O", "O", "O", "Y", "Y", "Co", "Co", "Co", "Co", "Co", "Co", "Co", "Co", "Co", "Co", "Co", "Co", "Co", "Co", "Co", "Co", "Co", "Co", "Co", "Co", "Co", "Co", "Co", "Co", "Co", "Co", "Co", "Co", "Co", "Co", "Co", "Co", "Co", "Co", "Co", "Co", "Co", "Co", "Co", "Co", "Co", "Co", "Co", "Co", "Co", "Co", "Co", "Co", "Co", "Co", "Co", "Co", "Co", "Co", "Co", "Co", "Co", "Co", "Co", "Co", "Co", "Co", "Co", "Co", "Co", "Co", "Co", "Co"], "positions_angstrom": [[-6.701, -1.059, 5.669], [-14.642, -1.059, 5.669], [-1.006, -0.247, 5.5], [-8.947, -0.247, 5.5], [-8.597, 3.099, 5.752], [-13.717, -2.97, 5.752], [-5.97, 0.931, 6.25], [-11.09, -5.138, 6.25], [-2.025, 1.644, 6.514], [-9.966, 1.644, 6.514], [-5.805, 4.149, 6.462], [-10.925, -1.92, 6.462], [-3.113, 3.674, 6.711], [-8.233, -2.395, 6.711], [-4.363, 4.751, 6.63], [-9.483, -1.318, 6.63], [-5.326, 0.547, 7.696], [-13.267, 0.547, 7.696], [-5.717, -1.07, 7.769], [-13.658, -1.07, 7.769], [-3.75, 0.838, 7.824], [-11.691, 0.838, 7.824], [-7.203, 3.062, 7.683], [-12.323, -3.008, 7.683], [-1.32, -0.473, 8.027], [-9.261, -0.473, 8.027], [-1.316, 2.332, 8.432], [-9.256, 2.332, 8.432], [-6.22, 1.272, 8.832], [-11.341, -4.798, 8.832], [-2.437, 4.365, 9.018], [-7.558, -1.705, 9.018], [-2.291, 0.815, 9.661], [-10.236, 0.822, 9.65], [-6.542, 3.887, 9.628], [-11.629, -2.168, 9.59], [-3.414, 2.819, 10.524], [-8.523, -3.229, 10.436], [-3.257, 5.797, 10.435], [-8.436, -0.305, 10.503], [-5.528, 2.116, 10.835], [-10.602, -3.896, 10.829], [-6.067, -1.811, 10.925], [-14.007, -1.821, 10.859], [-4.127, 0.118, 10.996], [-12.112, 0.136, 10.881], [-4.486, -1.501, 10.895], [-12.431, -1.485, 10.821], [-0.164, 0.366, 11.897], [-8.236, 0.371, 11.969], [-1.513, 1.313, 11.928], [-9.554, 1.361, 11.954], [-6.821, 1.028, 12.211], [-11.84, -5.023, 12.175], [-2.298, 3.307, 12.419], [-7.591, -2.715, 12.418], [-6.4, 3.941, 12.117], [-11.583, -2.076, 12.088], [-3.382, 1.854, 13.844], [-9.014, -4.115, 13.481], [-3.389, 5.247, 12.976], [-8.751, -0.799, 13.032], [-2.844, -0.246, 13.026], [-11.029, -0.112, 12.975], [-10.239, 3.725, 15.465], [-8.572, 1.913, 15.37], [-9.6, 6.224, 15.329], [-12.762, 2.865, 15.118], [-10.983, 1.276, 15.342], [-11.994, 5.432, 15.217], [-15.292, 2.183, 15.322], [-13.54, 0.364, 15.298], [-14.506, 4.644, 15.448], [-17.737, 1.555, 15.314], [-16.114, -0.412, 15.118], [-16.965, 4.047, 15.385], [-20.256, 0.815, 15.313], [-18.509, -1.061, 15.545], [-16.772, -2.801, 15.305], [-20.93, -1.631, 15.343], [-19.243, -3.428, 15.347], [-11.878, 3.983, 17.16], [-10.031, 2.242, 17.286], [-11.106, 6.511, 17.205], [-14.265, 3.2, 17.236], [-12.514, 1.484, 17.184], [-13.516, 5.831, 17.197], [-16.724, 2.56, 17.238], [-14.99, 0.711, 17.159], [-13.184, -1.005, 17.279], [-19.195, 1.846, 17.24], [-17.386, 0.091, 17.22], [-15.69, -1.735, 17.176], [-21.698, 1.177, 17.219], [-19.956, -0.585, 17.281], [-18.143, -2.487, 17.298], [-9.337, 4.778, 17.272], [-20.645, -3.1, 17.244], [-10.315, 3.67, 19.234], [-8.552, 1.885, 19.234], [-9.608, 6.17, 19.234], [-12.786, 2.956, 19.234], [-11.022, 1.171, 19.234], [-12.079, 5.456, 19.234], [-15.257, 2.242, 19.234], [-13.493, 0.457, 19.234], [-14.55, 4.742, 19.234], [-17.728, 1.528, 19.234], [-15.964, -0.257, 19.234], [-17.021, 4.028, 19.234], [-20.199, 0.814, 19.234], [-18.435, -0.971, 19.234], [-16.671, -2.756, 19.234], [-20.906, -1.685, 19.234], [-19.142, -3.47, 19.234], [-11.727, 4.028, 21.237], [-9.963, 2.242, 21.237], [-11.02, 6.527, 21.237], [-14.198, 3.314, 21.237], [-12.434, 1.528, 21.237], [-13.491, 5.813, 21.237], [-16.668, 2.599, 21.237], [-14.905, 0.814, 21.237], [-13.141, -0.971, 21.237], [-19.139, 1.885, 21.237], [-17.376, 0.1, 21.237], [-15.612, -1.685, 21.237], [-21.61, 1.171, 21.237], [-19.846, -0.614, 21.237], [-18.083, -2.399, 21.237], [-9.256, 4.742, 21.237], [-20.554, -3.113, 21.237]]}, "notes_on_the_results": {"warnings": ["The ceramic's highest atom, from which the height is taken, is one O that stands 0.69 Å higher than the top of the bare face. It needn't have risen alone."]}, "run_times": ["search of a film's placings with PET-MAD (132 atoms): 130 s on 16 vCPUs (AMD EPYC).", "r²SCAN+rVV10 relaxation of a slab (132 atoms): 813 s on 60 vCPUs (AMD EPYC).", "r²SCAN+rVV10 relaxation of a slab, 4 runs (64 to 68 atoms): 170 to 2,138 s each on 16 vCPUs (AMD EPYC, Intel Xeon).", "r²SCAN+rVV10 levels of a slab (132 atoms): 106 s on 60 vCPUs (AMD EPYC)."]}